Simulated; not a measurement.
{"formula": "Al2O3", "space_group": "R-3c", "property": "point defect", "of": {"defect": "Ti on Al's site"}, "method": {"name": "r²SCAN supercell at one k-point, searched from several starting structures in PBEsol, relaxed in VASP, given its energies by single points in our DFT code, corrected for its size, and set against HSE06's band edges, with VASP's changes of energy in a larger supercell of 190 atoms", "program": "VASP 6.6.1 for the supercells' structures, with our DFT code for their energies, our DFT code for the band edges and the permittivity, and pydefect 0.10.1 for the correction", "known_error": "Twenty donors' levels were 0.15 eV from measured ones on average, but the seven deeper than 0.1 eV were 0.4 off and the worst 1.4; formation energies were 0.5 eV off for Schottky and Frenkel pairs, nearly all in halides, and a like calculation of neutral oxygen vacancies was 0.8 eV off; those tests had no larger supercell. All those tests but the oxygen vacancies' had VASP's energies for the supercells, and not our DFT code's. The cells weren't relaxed again in our DFT code, which would usually change the energies only slightly. A capture's relaxation and emission peak are more sensitive to that."}, "notes": ["Charges from +1 to −3 were calculated, in a supercell of 80 atoms whose images lie 9.5 Å apart. There, at one mean-value k-point, away from Γ, VASP relaxed 23 defect structures with PBEsol, and then, with r²SCAN, the best at each charge that the defect held. A relaxation stops, often at its first step in the second functional, once it is predicted to gain under 4 meV more in the first or 8 meV in the second, and that gain is counted. One that runs out of steps may have up to 50 meV left. The size correction (after Kumagai and Oba) uses a static permittivity of 9.3 to 11.3 by axis.", "Where Ti has a partly filled d or f shell, its levels are less sure, since r²SCAN misplaces such a shell.", "Each charge's spin was chosen in PBEsol, at a k-point that splits degenerate levels, so a higher one may be the true one. Only the nearest neighbours are listed, so longer bonds may be left out. HSE06 often makes so wide a gap too narrow, by a few tenths of an eV or, in the widest, by over 2 eV, so levels may lie further from one edge or both than is given, and one just inside the true gap may be missed. The edges' error also passes into the formation energies of charged states, and of those with a shallow or localised carrier.", "The remaining notes are on the crystal's structure and ground state.", "The gap in r²SCAN is typically 20 to 30% too narrow, by our tests."], "structure": {"cell": {"a": 4.759, "c": 12.995}, "sites": [["Al", "12c", 0, 0, 0.1481], ["O", "18e", 0.3064, 0, 0.25]], "relaxed_in": "r²SCAN", "starting_structure": "a measured one from the Crystallography Open Database"}, "values": {"host_band_gap_eV": 8.09, "stable_charges": [1, 0, -1], "transition_levels": [{"charges": "+1/0", "above_valence_band_eV": 4.5, "below_conduction_band_eV": 3.59}, {"charges": "0/-1", "above_valence_band_eV": 6.41, "below_conduction_band_eV": 1.68}], "formation_energy_with_fermi_level_at_valence_band_top_eV": {"+1": -3.49, "0": 1.01, "-1": 7.43, "-2": 16.27, "-3": 24.56}, "formation_energy_with_fermi_level_in_mid_gap_eV": 0.56, "growth_for_these_energies": {"favours_the_defect": "most", "chemical_potentials_from_elements_at_0_K_eV": {"Ti": -1.0, "Al": -1.36}, "in_equilibrium_with": ["solid Ti₂O₃ from the Materials Project"]}, "unpaired_electrons": {"+1": 0, "0": 1, "-1": 2}, "capture_of_a_carrier": {"charge_before": 0, "captures": "hole", "zero_phonon_line_eV": 4.5, "relaxation_energy_eV": 1.17, "mean_phonon_energy_meV": 90, "huang_rhys_factor": 13.0, "classical_barrier_to_nonradiative_capture_eV": 2.37, "emission_peak_if_radiative_eV": 3.33, "emission_width_at_300_K_eV": 0.79}}, "ground_state": {"method": "r²SCAN", "program": "our DFT code", "energy_above_hull_meV_per_atom": 0, "magnetic_order": "none"}, "notes_on_the_results": {"notes": ["Aligned by the mean electrostatic potential, HSE06's valence-band top lies 0.89 eV below r²SCAN's, and its conduction-band bottom 0.05 eV above r²SCAN's, whose gap is 7.16 eV with the supercell's settings. Unless it is said below, a deep level stays put while those edges move, so its depth changes by that edge's shift.", "The formation energies and levels are from single points in our DFT code with r²SCAN, at the same k-point, on the structures that VASP relaxed: the perfect cell's and the defect's at charges of +1, 0, −1, −2 and −3. The elements' energies are our DFT code's too, as the chemical potentials are. The structures, the spins, the orbitals that decide which states count, the changes in the larger supercell and the relaxation that follows a capture are VASP's. So are r²SCAN's own gap and band edges above, and the energy by which the perfect crystal traps a carrier, which therefore compares only roughly with the energies here.", "With r²SCAN, VASP also relaxed the states that are stable or nearly so in a larger supercell, of 190 atoms whose images lie 12.7 Å apart, and corrected them likewise. That changed their energies by −0.01 eV at +1, −0.02 eV at 0 and −0.09 eV at −1. The results include those changes, while the structures, the relaxation that follows a capture and any other state's energy are the first cell's. Counting from the valence-band top, the first cell alone gave (+1/0) at 4.51 eV; (0/−1) at 6.49 eV.", "At a charge of +1, it has 6 O at 1.87 to 2.03 Å, where Al had 6 O at 1.86 to 1.97 Å. At a charge of 0, with one unpaired electron and 94% of the atoms' spin on one Ti, it has 6 O at 1.92 to 2.09 Å, where Al had 6 O at 1.86 to 1.97 Å. At a charge of −1, with two unpaired electrons and 96% of the atoms' spin on one Ti, it has 6 O at 2.03 to 2.15 Å, where Al had 6 O at 1.86 to 1.97 Å.", "At a charge of 0 the defect can capture a hole from the valence-band top, which frees 4.50 eV. The atoms then move, by 1.0 amu^½ Å in mass-weighted distance, and give 1.17 eV to phonons, so the emission peaks at 3.33 eV. Of that relaxation, 0.48 eV is the correction for the cell's size, mostly for the ions' polarisation beyond it. The motion and its forces are only those within the cell. By the forces that set off that motion, the phonons' mean energy is 90 meV, and so the Huang–Rhys factor is 13. That makes the band 0.76 eV wide at half its height in the cold, and 0.79 eV at 300 K. The two states' parabolas cross 2.4 eV up, which is the classical barrier to capture without light. Any error in HSE06's gap passes into these energies. Stiff modes rule the phonons' mean energy, so the Huang–Rhys factor is a lower bound. The hole is taken from its band's edge, though by this method it first traps itself in this crystal, by 0.81 eV, which would lower the zero-phonon line by as much. In our tests in GaN, this method's emission peaks were 0.15 to 0.9 eV too low.", "O₂ is taken as no richer than at 1000 K and 1 bar, and all else is at 0 K. With the Fermi level less than 3.49 eV above the valence-band top, or less than 0.67 eV below the conduction-band bottom, its energy is below zero, so it would form until it had pushed the Fermi level back."]}, "run_times": {"this_property": ["Our DFT code, r²SCAN single point, 7 runs: from 6 s (10 atoms, 100 k-points) to 93 s (80 atoms, 1 k-point, spin-polarised, charged cell) on 4 vCPUs (Intel Xeon), summing to 6.2 min.", "Our DFT code, HSE06 single point with band energies (10 atoms, 4×4×4 k-mesh, bands at 1 k-point): 9 s on 16 vCPUs (AMD EPYC).", "Our DFT code, r²SCAN single point with band energies (10 atoms, 6×6×6 k-mesh, bands at 4 k-points): 5 s on 4 vCPUs (Intel Xeon).", "Our DFT code, r²SCAN DFPT Γ-point phonons, permittivity and Born charges with their ground state (10 atoms, 100 k-points, 100-point k-mesh for the density and further k-points of its own for the field's response): 9 s on 16 vCPUs (AMD EPYC).", "pydefect, finite-size charge corrections, 29 runs: 2 to 3 s each on 4 vCPUs, summing to 65 s.", "Its runs, timed or not, include those on the perfect crystal, and any on an element, but not those behind its hull of competing phases."]}}